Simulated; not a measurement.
{"formula": "AlGeTe", "space_group": "R-3m", "property": "infrared spectrum", "method": {"name": "r²SCAN+rVV10, from the harmonic vibrations at Γ and the Born charges, with the response to a field in r²SCAN", "program": "dft", "known_error": "In our tests of r²SCAN on 200 measured infrared and Raman lines of 41 crystals, half of the frequencies were within 1.6% and nine in ten within 7%, soft ones worst, but no intensity was compared with a measurement."}, "notes": ["By symmetry, the optical modes are 3A1g + 3Eg, seen in Raman spectra alone; and 2A2u + 2Eu, seen in infrared spectra alone.", "Only a few kinds of bond are examined in naming a mode's motion, so it may also stretch others.", "The lines are at their harmonic, transverse frequencies. Stability away from Γ wasn't calculated. Intensities are areas, averaged over directions and for a mole of the formula as it's written. A relative one has the largest as 100, and is null where symmetry forbids the line. Brackets give the direction of the field that is absorbed. Only the main shares of the kinetic energy are given.", "The values leave out spin–orbit coupling.", "The remaining notes are on the crystal's structure and ground state.", "Without spin–orbit coupling, a narrow gap in r²SCAN+rVV10 of a compound of Sb, Te, Hg or Tl can be too wide as well as too narrow."], "structure": {"cell": {"a": 4.055, "c": 35.526}, "sites": [["Al", "6c", 0, 0, 0.2472], ["Ge", "6c", 0, 0, 0.1782], ["Te", "6c", 0, 0, 0.3839]], "relaxed_in": "r²SCAN+rVV10", "starting_structure": "a calculated one, made by putting other elements into a structure from the Materials Project or the Crystallography Open Database and relaxing it with the learned potential PET-OMat"}, "values": {"infrared_active_lines": 4, "strongest_line_cm-1": 266, "its_intensity_km_per_mol": 383, "total_intensity_km_per_mol": 453, "highest_polar_longitudinal_frequency_cm-1": 405, "lines": [{"frequency_cm-1": 45, "symmetry": "Eg", "relative_intensity": null, "raman_active": true, "kinetic_energy": "Te 85%, Al 15%"}, {"frequency_cm-1": 57, "symmetry": "Eu (⊥ c)", "relative_intensity": 0, "raman_active": false, "kinetic_energy": "Ge 68%, Te 28%"}, {"frequency_cm-1": 83, "symmetry": "A1g", "relative_intensity": null, "raman_active": true, "kinetic_energy": "Te 91%"}, {"frequency_cm-1": 143, "symmetry": "A2u (∥ c)", "relative_intensity": 0, "raman_active": false, "kinetic_energy": "Ge 58%, Te 40%"}, {"frequency_cm-1": 237, "symmetry": "A1g", "relative_intensity": null, "raman_active": true, "kinetic_energy": "Ge 83%"}, {"frequency_cm-1": 266, "symmetry": "Eu (⊥ c)", "relative_intensity": 100, "raman_active": false, "kinetic_energy": "Al 84%, Te 16%"}, {"frequency_cm-1": 268, "symmetry": "Eg", "relative_intensity": null, "raman_active": true, "kinetic_energy": "Ge 69%, Al 25%", "motion": "stretches Ge–Ge"}, {"frequency_cm-1": 269, "symmetry": "Eg", "relative_intensity": null, "raman_active": true, "kinetic_energy": "Al 59%, Ge 31%"}, {"frequency_cm-1": 398, "symmetry": "A2u (∥ c)", "relative_intensity": 18, "raman_active": false, "kinetic_energy": "Al 86%", "motion": "stretches Al–Ge"}, {"frequency_cm-1": 405, "symmetry": "A1g", "relative_intensity": null, "raman_active": true, "kinetic_energy": "Al 82%", "motion": "stretches Al–Ge"}]}, "ground_state": {"method": "r²SCAN+rVV10", "program": "dft", "energy_above_hull_meV_per_atom": 0, "magnetic_order": "none"}, "notes_on_the_results": {"notes": ["The Born charges, as means over directions and each element's atoms, are 1.83 for Al, −0.15 for Ge and −1.69 for Te. A line's dipole needn't follow from the mean Born charges, since their principal values run from 1.30 to 2.09 for Al and from −2.08 to −0.89 for Te."]}, "run_times": {"this_property": ["r²SCAN+rVV10 finite-difference Γ-point phonons with their ground state (6 atoms, 128 k-points): 16 s on 16 vCPUs (AMD EPYC).", "r²SCAN DFPT permittivity and Born charges with their ground state (6 atoms, 128 k-points, 432-point k-mesh for the density and further k-points of its own for the field's response): 89 s on 4 vCPUs (AMD EPYC 9R45).", "Together these used 10 vCPU-minutes."]}}